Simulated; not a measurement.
{"formula": "SrLa2SnO6", "space_group": "R3", "property": "spin–orbit splittings at the band edges", "method": {"name": "r²SCAN with spin–orbit coupling", "program": "dft", "known_error": "In our tests on 11 semiconductors with no atom heavier than tellurium, r²SCAN's split-off energies were typically 5% under the measured ones (in Carrier and Wei, arXiv:cond-mat/0403409), while its gaps are usually too narrow, and its spin splittings have had only one test against measurement (Sakano et al., arXiv:1205.3005)."}, "notes": ["The bands, and so the gap, were made self-consistent with spin–orbit coupling, with no atom moved.", "Coordinates of k are in the reciprocal axes of the conventional cell.", "The remaining notes are on the crystal's structure and ground state.", "The gap in r²SCAN is typically 20 to 30% too narrow, by our tests."], "structure": {"cell": {"a": 6.012, "c": 15.074}, "sites": [["Sr", "3a", 0, 0, 0], ["La", "3a", 0, 0, 0.23], ["La", "3a", 0, 0, 0.7304], ["Sn", "3a", 0, 0, 0.5096], ["O", "9b", 0.0113, 0.7377, 0.6], ["O", "9b", 0.0568, 0.3443, 0.1094]], "relaxed_in": "r²SCAN", "starting_structure": "a calculated one from the Alexandria database"}, "values": {"r²SCAN_gap_without_the_coupling_eV": 4.16, "r²SCAN_gap_with_the_coupling_eV": 4.16, "valence_top_at": "near k = (0.48, 0.02, 0.4)", "conduction_bottom_at": "Γ", "valence_spin_splitting_meV": 5, "valence_spin_splitting_coefficient_α_eV_Å": 0.09, "conduction_spin_splitting_meV": 0, "conduction_spin_splitting_coefficient_α_eV_Å": "under 0.05"}, "ground_state": {"method": "r²SCAN", "program": "dft", "energy_above_hull_meV_per_atom": 75, "magnetic_order": "none"}, "notes_on_the_results": {"notes": ["Without the coupling, neither edge is a threefold level that lies clear of the other bands, so no split-off energy is given.", "Spins at the valence edge: the band's two branches lie 5.1 meV apart. The edge lies 0.050 Å⁻¹ from the zone-boundary point k = (0.5, 0, 0.5), where time reversal makes them meet, and under 1 meV higher than the band there. Near that point they part by 2αk, with a linear coefficient α of 0.09 eV Å roughly along [2 1 0], under 0.05 roughly along [2 1 −3], and next to nothing at right angles to both. The spins mix Rashba's pattern with a radial one. Their component along any one axis makes up at most 81% of their squared length, with each direction of k weighted by its splitting squared. The points that are equivalent to it, or nearly, have other axes, and over them all the share is 67%. Rashba's pattern makes up 37% of the spins' squared length, with the same weights.", "Spins at the conduction edge: the band's two branches lie within 1 meV of each other. Near Γ they have no splitting that is linear in k, or one with a coefficient under 0.05 eV Å. The fit gives about 0.047, which is too small to be resolved here."]}, "run_times": {"this_property": ["r²SCAN+SOC single point with band energies (10 atoms, 4×4×4 k-mesh, with a search for the band edges over many further k-points): 22 s on 16 vCPUs (AMD EPYC)."]}}